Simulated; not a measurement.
{"material": "amorphous B₆₈N₃₂ at 3.021 g/cm³", "family": "covalent amorphous films", "design": {"base": "B", "second": "N", "second_percent": 32, "third": null, "third_percent": 0, "fourth": null, "fourth_percent": 0, "packing": 96}, "nominal_atomic_percent": {"B": 68.0, "N": 32.0}, "method": "One cell of this glass, which learned potentials quenched from the melt and DFT then relaxed. One cell's values scatter about the glass's. Springs hindered gas molecules from forming while it was hot, and where there is Si they also hinder any O from bonding to C or H. The density is an input. So fast a quench leaves far more dangling bonds than a real film has, and the composition may really crystallise or unmix. VASP then calculated the cells in r²SCAN+rVV10 at one k-point, without spin. A cell counts as relaxed if no force is over 0.15 eV/Å. A learned potential proposes how the ions follow a strain or a field, and directions in which it slides are pinned. That can leave one cell's modulus a fifth too high. The moduli are Voigt's averages, an upper bound. Neighbours are counted within 0.4 Å of the sum of their covalent radii but not across four-membered rings, and their means are over the atoms other than hydrogen. The mean bond length averages each kind of bond's median, and leaves out bonds to hydrogen. The formation energy is from the elements' crystals and molecules, whose runs had their own cutoff and k-meshes, with no correction. The electrons' responses are plain r²SCAN's. The spectrum is of independent electrons on a finer mesh, with the empty bands raised by HSE06's shift. The index is at 633 nm, from ε∞ in a finite field, with that spectrum's dispersion. A defect's absorption can pull a cell's index below √ε∞.", "check_against_measurements": {"summary": "Against measurements on deposited films, at their measured densities, this method's mean error, and its root-mean-square error in a change, were: Young's modulus 15% high and 31% (9 cases, and 4 with no value); index 31% high and 76% (10 cases, and 7 with no value); dielectric constant κ 4% low and 23% (13 cases, and 1 with no value). Over amorphous materials of all sorts, they were 1% high and 2% for 50 bond lengths, and 1% high and 13% for 53 coordination numbers. The index did no better than predicting no change. No formation energy or thermal conductivity was compared.", "properties": {"Young's modulus": {"bar": "missed, with an error in a change of 31%, against a bar of 22% and 143% for predicting no change", "least_change_taken_as_resolved": "37%"}, "dielectric constant κ": {"bar": "missed, with an error in a change of 23%, against a bar of 15% and 40% for predicting no change", "least_change_taken_as_resolved": "27%"}, "mean bond length": {"bar": "missed, with an error in a change of 2.7% among films, against a bar of 2% and 22% for predicting no change", "least_change_taken_as_resolved": "4%"}, "mean coordination number": {"bar": "missed, with an error in a change of 13% (15% among films), against a bar of 10% and 69% for predicting no change", "least_change_taken_as_resolved": "17%"}}, "failed": {"refractive index": "an error in a change of 76%, against a bar of 3.5% and 18% for predicting no change"}}, "atoms_in_the_cell": {"B": 68, "N": 32}, "density_g_per_cm3": 3.021, "youngs_modulus_gpa": 576.55, "mean_coordination": 4.42, "mean_bond_length_angstrom": 1.642, "formation_energy_ev_per_atom": -0.461, "pressure_gpa": 10.998, "bulk_modulus_gpa": 301.569, "shear_modulus_gpa": 244.019, "hse06_gap_between_levels_at_gamma_ev": 0.946, "failures": ["It gave no response to a field. The electrons didn't reach self-consistency."], "structure_from_the_learned_potential": {"cubic_cell_side_angstrom": 8.664, "positions_angstrom": {"B": [[1.571, 1.325, 8.602], [2.628, 1.792, 4.58], [4.947, 0.849, 5.547], [0.007, 3.66, 4.893], [4.245, 2.321, 1.424], [4.852, 6.494, 0.526], [1.321, 8.264, 4.691], [2.714, 5.321, 1.257], [0.299, 4.997, 7.011], [0.443, 6.761, 5.066], [6.347, 4.298, 7.718], [2.456, 2.886, 0.125], [2.032, 5.627, 7.561], [6.353, 3.791, 0.648], [4.575, 2.166, 7.517], [6.378, 2.161, 7.956], [5.759, 7.922, 4.717], [0.886, 3.495, 6.299], [3.182, 7.767, 5.411], [1.506, 0.701, 2.3], [2.401, 3.299, 5.444], [6.274, 7.449, 2.146], [6.992, 0.912, 7.049], [2.185, 3.864, 7.194], [6.561, 5.809, 6.787], [4.848, 7.392, 3.076], [3.732, 6.162, 5.849], [8.211, 2.329, 1.099], [8.198, 0.021, 0.961], [0.965, 6.511, 6.643], [1.442, 7.248, 2.379], [8.179, 5.816, 3.873], [8.034, 6.435, 6.313], [2.569, 3.344, 2.665], [0.586, 8.054, 7.49], [7.182, 5.721, 1.672], [8.061, 4.491, 8.348], [2.78, 0.241, 6.598], [1.845, 4.258, 4.023], [6.299, 4.869, 5.242], [7.06, 1.519, 4.491], [2.052, 6.68, 5.224], [4.878, 2.621, 3.787], [0.664, 2.675, 3.494], [4.782, 4.743, 2.263], [1.307, 5.888, 3.835], [3.929, 3.383, 6.365], [1.01, 2.64, 7.744], [8.127, 8.103, 5.474], [6.968, 7.223, 8.189], [5.759, 2.983, 6.418], [0.549, 4.027, 1.321], [2.697, 7.694, 0.229], [7.889, 8.146, 3.158], [5.517, 6.508, 5.633], [3.967, 8.523, 2.208], [3.496, 4.577, 5.336], [0.556, 1.559, 5.957], [3.582, 4.942, 7.096], [4.216, 8.514, 4.289], [4.714, 5.423, 4.601], [7.095, 3.609, 3.022], [2.715, 5.758, 2.892], [4.976, 3.772, 5.003], [0.679, 6.581, 0.934], [4.606, 4.338, 8.439], [6.153, 1.369, 1.969], [4.881, 8.44, 7.76]], "N": [[4.081, 1.414, 4.389], [4.183, 0.801, 6.929], [7.168, 8.599, 4.416], [6.273, 8.408, 7.681], [8.438, 3.161, 2.384], [0.509, 1.09, 1.062], [0.08, 3.218, 0.063], [6.321, 4.499, 2.033], [8.474, 5.335, 1.008], [8.407, 0.422, 6.608], [6.655, 2.304, 0.799], [4.276, 5.875, 3.252], [4.15, 3.291, 2.555], [4.688, 1.001, 1.712], [2.058, 3.873, 1.3], [8.471, 2.137, 4.686], [7.52, 4.496, 4.312], [7.086, 0.084, 1.936], [1.946, 1.949, 3.111], [6.294, 6.628, 0.775], [8.408, 7.623, 0.016], [4.001, 2.857, 0.084], [7.463, 6.647, 2.908], [6.251, 1.632, 5.775], [2.551, 8.261, 1.76], [2.025, 6.272, 0.257], [4.218, 5.247, 0.955], [4.145, 7.511, 8.537], [1.818, 0.878, 5.49], [6.325, 2.237, 3.304], [0.774, 8.384, 3.228], [1.974, 0.015, 7.916]]}}, "structure_relaxed_by_dft": {"cubic_cell_side_angstrom": 8.664, "positions_angstrom": {"B": [[1.601, 1.316, 8.575], [2.562, 1.869, 4.605], [4.927, 0.859, 5.557], [8.477, 3.629, 5.087], [4.266, 2.309, 1.439], [4.861, 6.474, 0.515], [1.365, 8.275, 4.698], [2.716, 5.316, 1.219], [8.406, 5.059, 6.948], [0.439, 6.768, 5.066], [6.361, 4.275, 7.725], [2.486, 2.814, 0.113], [2.079, 5.706, 7.523], [6.401, 3.798, 0.665], [4.567, 2.13, 7.544], [6.437, 2.099, 8.031], [5.752, 7.942, 4.679], [0.833, 3.71, 6.363], [3.142, 7.77, 5.315], [1.53, 0.698, 2.272], [2.049, 3.451, 5.163], [6.265, 7.475, 2.166], [6.994, 0.891, 7.055], [2.31, 3.784, 7.057], [6.636, 5.623, 6.681], [4.869, 7.417, 3.101], [3.734, 6.172, 5.847], [8.256, 2.318, 1.087], [8.226, 0.022, 0.991], [0.897, 6.459, 6.677], [1.47, 7.221, 2.386], [8.214, 5.786, 3.867], [7.979, 6.487, 6.265], [2.611, 3.359, 2.633], [0.577, 8.039, 7.499], [7.206, 5.725, 1.713], [8.01, 4.469, 8.449], [2.775, 0.211, 6.588], [2.073, 4.466, 3.865], [6.214, 4.919, 5.08], [7.052, 1.509, 4.518], [2.034, 6.668, 5.276], [4.879, 2.625, 3.819], [0.626, 2.52, 3.489], [4.791, 4.739, 2.238], [1.323, 5.942, 3.801], [4.091, 3.481, 6.511], [0.995, 2.623, 7.642], [8.117, 8.119, 5.489], [6.975, 7.357, 8.367], [5.839, 2.903, 6.536], [0.593, 4.003, 1.328], [2.704, 7.701, 0.227], [7.915, 8.143, 3.174], [5.555, 6.468, 5.521], [3.996, 8.53, 2.195], [3.438, 4.519, 5.33], [0.571, 1.553, 6.074], [3.539, 4.986, 7.07], [4.209, 8.559, 4.276], [4.671, 5.42, 4.549], [7.113, 3.583, 3.025], [2.734, 5.81, 2.843], [4.953, 3.769, 5.037], [0.675, 6.577, 0.932], [4.632, 4.249, 8.441], [6.183, 1.369, 2.004], [4.87, 8.425, 7.767]], "N": [[4.046, 1.452, 4.424], [4.174, 0.785, 6.932], [7.186, 8.604, 4.422], [6.27, 8.392, 7.699], [8.479, 3.139, 2.424], [0.53, 1.084, 1.059], [0.11, 3.22, 0.051], [6.341, 4.493, 2.033], [8.487, 5.312, 1.042], [8.398, 0.398, 6.622], [6.697, 2.298, 0.832], [4.284, 5.894, 3.19], [4.177, 3.286, 2.549], [4.725, 1.001, 1.717], [2.087, 3.862, 1.263], [8.461, 2.157, 4.751], [7.511, 4.47, 4.283], [7.109, 0.084, 1.957], [1.94, 1.946, 3.088], [6.295, 6.639, 0.816], [8.42, 7.61, 0.051], [4.022, 2.823, 0.099], [7.507, 6.645, 2.926], [6.247, 1.601, 5.792], [2.568, 8.271, 1.742], [2.027, 6.265, 0.23], [4.225, 5.21, 0.891], [4.151, 7.509, 8.568], [1.812, 0.887, 5.51], [6.34, 2.226, 3.331], [0.791, 8.404, 3.239], [1.966, 8.65, 7.903]]}}, "run_times": ["melt and quenches on learned NEPs in LAMMPS, and an anneal on PET-MAD-S 1.6, 6 runs (100 atoms): 4,889 to 7,461 s each on 4 vCPUs (AMD EPYC).", "r²SCAN+rVV10 relaxation in VASP, 4 runs (100 atoms): 348 to 766 s each on 16 vCPUs (AMD EPYC, Intel Xeon).", "r²SCAN response to a field in VASP, 2 runs (100 atoms): 592 to 1,301 s each on 16 vCPUs (AMD EPYC, Intel Xeon).", "r²SCAN+rVV10 force constants in VASP, 2 runs (100 atoms): 586 to 637 s each on 16 vCPUs (AMD EPYC).", "r²SCAN+rVV10 elastic constants in VASP, 3 runs (100 atoms): 423 to 1,035 s each on 16 vCPUs (AMD EPYC, Intel Xeon).", "HSE06 levels in VASP, 3 runs (100 atoms): 49 to 71 s each on 16 vCPUs (AMD EPYC).", "r²SCAN optical spectrum in VASP, 3 runs (100 atoms): 169 to 326 s each on 16 vCPUs (AMD EPYC, Intel Xeon).", "r²SCAN response to a field in VASP, with no result: 3,509 s on 16 vCPUs (AMD EPYC).", "r²SCAN+rVV10 elastic constants in VASP, with no result: 351 s on 16 vCPUs (AMD EPYC)."]}